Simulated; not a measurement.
{"formula": "MnCoGe", "space_group": "P-62m", "property": "phonon-limited electrical resistivity", "method": {"name": "An attempt at harmonic phonons and their coupling to each spin's electrons by linear response in PBEsol, without spin–orbit coupling", "program": "dft", "known_error": "It leaves out magnons and disorder of the spins, and in our tests it gave 0.24 to 0.79 times the measured resistivities of seven magnets that are ordered at 300 K, and Fe's current a polarisation of 21%, against 77% measured in a film (arXiv:2412.20531)."}, "notes": ["It's in PBEsol since we don't run r²SCAN's linear response on magnets.", "The remaining notes are on the crystal's structure and ground state.", "r²SCAN can give a metal moments that are too large, or that the real one lacks, and can choose the wrong order.", "r²SCAN's large moments on Mn made several metals' volumes over 5% too large in our tests."], "values": {"resistivity_300K_microohm_cm": null}, "structure": {"cell": {"a": 6.469, "c": 3.261}, "sites": [["Mn", "3f", 0.4007, 0, 0], ["Co", "3g", 0.74, 0, 0.5], ["Ge", "1a", 0, 0, 0], ["Ge", "2d", "1/3", "2/3", 0.5]], "relaxed_in": "r²SCAN", "starting_structure": "a calculated one from the Alexandria database"}, "ground_state": {"method": "r²SCAN", "program": "dft", "energy_above_hull_meV_per_atom": 0, "magnetic_order": "ferromagnetic"}, "notes_on_the_results": {"notes": ["No value is given. In PBEsol it has an imaginary harmonic phonon, of 4.8i meV at q = (0, 0, 0.5) in the reciprocal axes of the cell that is given. In this magnetic order the crystal may distort, or be held by its atoms' own motion, or the functional may be wrong. A mode this small can also come from too few k-points. Over the two modes of that frequency, Co has 61% of the atoms' mean square displacement and Ge 37%. That displacement is 61% along c and 39% in the plane of a and b. Of the mean square motion between Co and its nearest neighbours (Ge), nearly all is across the bonds. The run stops at the first phonon past about 2.5i meV, so any that it hadn't reached may be more strongly imaginary. For the linear response, the crystal was first relaxed again in PBEsol, where its volume is 5.1% smaller and its cell's proportions change by 14%. The moments within its atoms' spheres are 22% below the ground state's, and its net moment is 3.82 μB per formula unit, against the ground state's 4.69."]}, "run_times": {"this_property": ["PBEsol single point, 2 runs (9 atoms, spin-polarised): 10 s (112 k-points) and 26 s (896 k-points) on 4 vCPUs (Intel Xeon).", "PBEsol relaxation, 2 runs (9 atoms, spin-polarised): 28 s (396 k-points, 5 steps) and 1.9 min (432 k-points, 7 steps) on 4 vCPUs (Intel Xeon).", "PBEsol DFPT electron–phonon coupling with its ground state and Boltzmann resistivity, stopped early after an imaginary phonon (9 atoms, 432 k-points, 16-point q-mesh, spin-polarised): 28 min on 60 vCPUs (Intel Xeon).", "Together these used 28 vCPU-hours."]}}